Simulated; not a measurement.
{"formula": "Cs2OsBr2Cl4", "space_group": "I4/mmm", "property": "band gap", "method": {"name": "HSE06, without phonons or spin–orbit coupling", "program": "dft", "known_error": "In our one test on a magnet of a 4d or 5d metal HSE06's gap was about 2 eV wider than the measured one, and in 44 magnetic insulators of 3d metals it missed by 0.7 eV on average."}, "notes": ["Whether the gap is direct is judged in the zone of the magnetic cell, which is twice as large as the crystal's primitive cell and folds its bands.", "Spin–orbit coupling, which is left out, may change this gap.", "The remaining notes are on the crystal's structure and ground state.", "The magnetic orders were compared without spin–orbit coupling, which is strong on Os, and can change which is lowest.", "r²SCAN+rVV10 can choose the wrong magnetic order, or give one to a crystal that really has none."], "caution": "The crystal's structure or ground state is in some doubt; see the notes after the results.", "values": {"band_gap_eV": 1.48, "gap_type": "indirect", "least_direct_gap_eV": 1.59, "band_gap_with_spin_orbit_eV": null}, "structure": {"cell": {"a": 7.35, "c": 10.105}, "sites": [["Cs", "4d", 0, 0.5, 0.25], ["Os", "2a", 0, 0, 0], ["Br", "4e", 0, 0, 0.2482], ["Cl", "8h", 0.2252, 0.2252, 0]], "relaxed_in": "r²SCAN+rVV10", "starting_structure": "a calculated one, made by putting other elements into a structure from the Materials Project or the Crystallography Open Database and relaxing it with the learned potential PET-OMat"}, "ground_state": {"method": "r²SCAN+rVV10", "program": "dft", "energy_above_hull_meV_per_atom": 1, "band_gap_eV": 0.39, "band_gap_with_spin_orbit_eV": 0.39, "magnetic_order": "antiferromagnetic"}, "notes_on_the_results": {"notes": ["HSE06 with spin–orbit coupling isn't set up here for magnets. The change that the coupling makes in r²SCAN+rVV10 would leave a gap of 1.48 eV, but what it does to this partly filled shell there needn't hold in HSE06.", "The remaining notes are on the crystal's structure and ground state.", "By the formula's charges, its Os has four 5d electrons, and in an octahedron spin–orbit coupling usually leaves such an ion with no moment (J = 0). So the real crystal may well have no moments on Os, and no order of them. In our tests K₂OsBr₆ and Ba₂YIrO₆ kept their moments even with the coupling, though both are really non-magnetic (Warzanowski et al., doi:10.1103/PhysRevB.108.125120, 2023; and Hammerath et al., arXiv:1707.06027, 2017)."]}, "run_times": {"this_property": ["HSE06 single point with band energies (18 atoms, 16 k-points, bands at 3 k-points, spin-polarised): 71 s on 16 vCPUs (Intel Xeon)."]}}